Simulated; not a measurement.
{"formula": "Sr2CaGe2", "space_group": "P4/mbm", "property": "relaxed structure and formation energy", "method": {"name": "r²SCAN", "program": "dft", "known_error": "On alloys and other crystals with few anions or none in our tests, it missed measured formation enthalpies by 0.05 eV per atom and volumes by 1.5% on average. Its competing phases and elements may have used any of our builds. Put on one zero, their energies agreed within 0.13 meV per atom in nine of ten, but about one magnetic run in fifty ended in another state."}, "notes": ["A learned potential took the relaxation's first steps, and DFT finished it. No distortion of lower symmetry was looked for, except any that an order of spins or orbitals brings, so the crystal may be unstable against one.", "The hull is built from a list of measured and predicted phases of these elements, in the same method. Most of those were relaxed by a learned potential and then loosely by DFT, which in a few left the potential's cell as it was.", "The states at the Fermi level are averaged over about 0.1 eV.", "The formation energy is relative to fcc Sr (ferromagnetic in r²SCAN, unlike the real metal; the moments lower that metal by about 8 meV per Sr atom), fcc Ca and diamond Ge.", "Our list of phases has no other structure of this formula, so none was compared."], "caution": "Some of these results are doubtful; see the notes after them.", "structure": {"cell": {"a": 8.059, "c": 4.685}, "sites": [["Sr", "4g", 0.1741, 0.6741, 0], ["Ca", "2b", 0, 0, 0.5], ["Ge", "4h", 0.3875, 0.8875, 0.5]], "relaxed_in": "r²SCAN", "before_relaxation": {"source": "a calculated one from the Alexandria database", "space_group": "P4/mbm", "cell": {"a": 8.061, "c": 4.736}, "sites": [["Sr", "4g", 0.1733, 0.6733, 0], ["Ca", "2b", 0, 0, 0.5], ["Ge", "4h", 0.3852, 0.8852, 0.5]]}}, "values": {"formation_energy_eV_per_atom": -0.63, "energy_above_hull_meV_per_atom": 96, "cohesive_energy_eV_per_atom": 3.32, "band_gap_eV": 0.0, "states_at_fermi_level_per_eV_per_atom": 0.64, "unenhanced_sommerfeld_coefficient_mJ_per_K2_per_mol_of_atoms": 1.51, "density_g_per_cm3": 3.94, "volume_Å3_per_atom": 30.43, "magnetic_order": "ferromagnetic", "kind_of_order_is_decided_in_this_method": false, "net_moment_μB_per_formula_unit": 0.53, "dimensions_of_bonding": 3, "is_polar": false, "nearest_neighbours_Å": {"Ge–Ge": 2.56, "Ca–Ge": 3.25, "Sr–Ge": 3.33}, "neighbours": {"Sr": "6 Ge (4 at 3.33 and 2 at 3.38 Å) and 4 Ca at 3.79 Å", "Ca": "4 Ge at 3.25 Å and 8 Sr at 3.79 Å", "Ge": "1 Ge at 2.56 Å, 2 Ca at 3.25 Å and 6 Sr (4 at 3.33 and 2 at 3.38 Å)"}, "shortest_distances_of_other_pairs_Å": {"Sr–Sr": 3.97}, "lowest_mixture_of_other_formulas": [{"formula": "SrCaGe", "space_group": "Pnma", "share_of_atoms": 0.6, "formation_energy_eV_per_atom": -0.728, "structure_is_from": "the Materials Project"}, {"formula": "SrGe", "space_group": "Cmcm", "share_of_atoms": 0.4, "formation_energy_eV_per_atom": -0.721, "structure_is_from": "the Materials Project"}], "energy_above_that_mixture_meV_per_atom": 96}, "notes_on_the_results": {"notes": ["The magnetic order is undecided, since a rougher run with opposed spins, which are slight within the atomic spheres, ended near or below parallel spins and wasn't followed up. DFT often gives a metal weak moments that the real one lacks, so this one's may not be real."]}, "run_times": {"relaxation_and_ground_state": ["The learned potential PET-MAD, first guess at the structure, which DFT may not use (10 atoms): 16 s on 4 vCPUs (AMD EPYC).", "r²SCAN single point, 7 runs (10 atoms): from 8 s (108 k-points, light settings) to 34 s (128 k-points, spin-polarised, light settings) on 4 vCPUs, summing to 1.9 min.", "r²SCAN single point, 4 runs (spin-polarised): from 6 s to 20 s (both of those: 20 atoms, 54 k-points, light settings) on 16 vCPUs, summing to 54 s.", "r²SCAN relaxation, 3 runs (10 atoms): from 7 s (128 k-points, 5 steps) to 26 s (300 k-points, spin-polarised, 4 steps) on 16 vCPUs, summing to 50 s.", "r²SCAN single point with band energies (10 atoms, 300 k-points, bands at 93 k-points, spin-polarised): 42 s on 16 vCPUs (Intel Xeon).", "Together these used 47 vCPU-minutes."]}}